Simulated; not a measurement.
{"formula": "SrSbAsO6", "space_group": "P312", "property": "infrared spectrum", "method": {"name": "r²SCAN, from the harmonic vibrations at Γ and the Born charges", "program": "dft", "known_error": "In our tests of r²SCAN on 200 measured infrared and Raman lines of 41 crystals, half of the frequencies were within 1.6% and nine in ten within 7%, soft ones worst, but no intensity was compared with a measurement."}, "notes": ["By symmetry, the optical modes are 3A1, seen in Raman spectra alone; 5A2, seen in infrared spectra alone; and 8E, seen in both Raman and infrared spectra.", "Only a few kinds of bond are examined in naming a mode's motion, so it may also stretch others.", "The lines are at their harmonic, transverse frequencies. Stability away from Γ wasn't calculated. Intensities are areas, averaged over directions and for a mole of the formula as it's written. A relative one has the largest as 100, and is null where symmetry forbids the line. Brackets give the direction of the field that is absorbed. Only the main shares of the kinetic energy are given.", "The values leave out spin–orbit coupling.", "The remaining notes are on the crystal's structure and ground state.", "The gap in r²SCAN is typically 20 to 30% too narrow, by our tests."], "structure": {"cell": {"a": 5.088, "c": 5.422}, "sites": [["Sr", "1a", 0, 0, 0], ["Sb", "1d", "1/3", "2/3", 0.5], ["As", "1f", "2/3", "1/3", 0.5], ["O", "6l", 0.3896, 0.0204, 0.3031]], "relaxed_in": "r²SCAN", "starting_structure": "a calculated one from the Alexandria database"}, "values": {"infrared_active_lines": 13, "strongest_line_cm-1": 523, "its_intensity_km_per_mol": 2235, "total_intensity_km_per_mol": 5552, "highest_polar_longitudinal_frequency_cm-1": 728, "lines": [{"frequency_cm-1": 127, "symmetry": "E (⊥ c)", "relative_intensity": 7, "raman_active": true, "kinetic_energy": "Sr 77%"}, {"frequency_cm-1": 149, "symmetry": "A2 (∥ c)", "relative_intensity": 7, "raman_active": false, "kinetic_energy": "Sr 54%, O 31%, As 15%"}, {"frequency_cm-1": 172, "symmetry": "A2 (∥ c)", "relative_intensity": 0, "raman_active": false, "kinetic_energy": "Sb 54%, As 28%"}, {"frequency_cm-1": 235, "symmetry": "E (⊥ c)", "relative_intensity": 3, "raman_active": true, "kinetic_energy": "O 97%"}, {"frequency_cm-1": 306, "symmetry": "A2 (∥ c)", "relative_intensity": 0, "raman_active": false, "kinetic_energy": "O 77%"}, {"frequency_cm-1": 320, "symmetry": "E (⊥ c)", "relative_intensity": 41, "raman_active": true, "kinetic_energy": "O 71%, Sb 28%"}, {"frequency_cm-1": 333, "symmetry": "A1", "relative_intensity": null, "raman_active": true, "kinetic_energy": "O 100%"}, {"frequency_cm-1": 376, "symmetry": "E (⊥ c)", "relative_intensity": 15, "raman_active": true, "kinetic_energy": "As 63%, O 18%, Sb 18%"}, {"frequency_cm-1": 482, "symmetry": "E (⊥ c)", "relative_intensity": 28, "raman_active": true, "kinetic_energy": "O 96%", "motion": "stretches As–O"}, {"frequency_cm-1": 523, "symmetry": "E (⊥ c)", "relative_intensity": 100, "raman_active": true, "kinetic_energy": "O 88%", "motion": "stretches As–O"}, {"frequency_cm-1": 574, "symmetry": "E (⊥ c)", "relative_intensity": 0, "raman_active": true, "kinetic_energy": "O 100%"}, {"frequency_cm-1": 591, "symmetry": "A2 (∥ c)", "relative_intensity": 27, "raman_active": false, "kinetic_energy": "O 78%, As 19%", "motion": "stretches As–O"}, {"frequency_cm-1": 645, "symmetry": "A2 (∥ c)", "relative_intensity": 16, "raman_active": false, "kinetic_energy": "O 85%"}, {"frequency_cm-1": 676, "symmetry": "A1", "relative_intensity": null, "raman_active": true, "kinetic_energy": "O 100%", "motion": "stretches As–O"}, {"frequency_cm-1": 702, "symmetry": "A1", "relative_intensity": null, "raman_active": true, "kinetic_energy": "O 100%"}, {"frequency_cm-1": 708, "symmetry": "E (⊥ c)", "relative_intensity": 2, "raman_active": true, "kinetic_energy": "O 97%"}]}, "ground_state": {"method": "r²SCAN", "program": "dft", "energy_above_hull_meV_per_atom": 17, "magnetic_order": "none"}, "notes_on_the_results": {"notes": ["The Born charges, as means over directions and each element's atoms, are 2.67 for Sr, 4.23 for Sb, 4.25 for As and −1.86 for O. A line's dipole needn't follow from the mean Born charges, since their principal values run from 2.78 to 4.95 for Sb, from 2.87 to 4.94 for As and from −2.50 to −1.17 for O."]}, "run_times": {"this_property": ["r²SCAN DFPT Γ-point phonons, permittivity and Born charges with their ground state (9 atoms, 81 k-points, further k-points of its own for the field's response): 10 s on 16 vCPUs (AMD EPYC)."]}}